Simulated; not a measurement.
{"formula": "Ba2Zn6Ge3", "space_group": "P-62m", "property": "orbital make-up of the electronic states", "method": {"name": "r²SCAN, with Löwdin's projections of the states", "program": "our DFT code", "known_error": "In our tests on 61 crystals, our DFT code and VASP agreed within 0.05 eV on a centre and 1 point on a share nine times in ten, but another choice of orbitals often changes a share by 10 to 60% of itself, and typically moves a centre by 0.1 eV, or by 0.3 for an early metal's d and 0.7 for a metal's p."}, "notes": ["Our DFT code projects the states on free atoms' orbitals, made orthogonal by Löwdin's method, and our own script averages over energy, so counts and shares are approximate.", "A shell's centre is the mean energy of the middle 80% of its filled states, over all its element's atoms, and its marks are the means around their 10% and 90% points. Its count includes its share of the bonds, so a formally empty shell has one too.", "In our tests against measurement (in arXiv:1505.05245 and arXiv:2007.11150), r²SCAN put the d states of Zn and Cd 1.6 to 3.2 eV too high.", "Energies are from the Fermi level, and states are counted down to −17 eV. A shell may have gaps between its marks, so its centre is a mean and needn't be a level. Weight in a distant band can pull a mark far out, and the centre too.", "Densities of states are of both spins, and are converged to about 5%, except beside narrow peaks and in dips. Those at the Fermi level are averaged over about 0.1 eV, so beside a steep edge they take in its tail.", "The rest of the states lies in shells that aren't named, such as most elements' outer s, or in no orbital, as between the atoms. Most metals' empty p shells aren't projected on, so their neighbours' counts and shares take in part of that weight.", "The empty d shell of Ba is projected on for the shares, and not for the counts.", "The d shell of Ba is wide enough to take in part of the neighbours' states, so its weight at the Fermi level can be too high.", "These states are calculated without spin–orbit coupling, which would split Ba 5p."], "values": {"filled_shells": {"Ba 5p": {"electrons_per_atom": 6.0, "centre_eV": -13.65, "lower_mark_eV": -13.9, "upper_mark_eV": -12.6}, "Zn 3d": {"electrons_per_atom": 10.0, "centre_eV": -7.54, "lower_mark_eV": -7.9, "upper_mark_eV": -7.1}, "Ge 4s": {"electrons_per_atom": 1.7, "centre_eV": -8.57, "lower_mark_eV": -10.3, "upper_mark_eV": -4.3}, "Ge 4p": {"electrons_per_atom": 4.1, "centre_eV": -2.59, "lower_mark_eV": -6.2, "upper_mark_eV": -0.9}}, "states_at_the_fermi_level_per_eV_per_atom": 0.23, "mean_states_per_eV_per_atom_in_ranges_from_the_fermi_level": {"−1.5 to 0 eV": 0.35, "−0.3 to 0 eV": 0.18, "0 to 0.3 eV": 0.25, "0 to 1.5 eV": 0.25}, "shares_at_the_fermi_level_percent": {"Ba 5d": 41, "Ge 4p": 22, "Zn 3d": 1, "Ge 4s": 1, "the rest": 35}, "states_at_the_fermi_level_per_eV_per_atom_of_its_element": {"Ba 5d": 0.52, "Zn 3d": 0.006, "Ge 4s": 0.008, "Ge 4p": 0.18}}, "structure": {"cell": {"a": 7.936, "c": 4.328}, "sites": [["Ba", "2c", "1/3", "2/3", 0], ["Zn", "3f", 0.1821, 0, 0], ["Zn", "3g", 0.7138, 0, 0.5], ["Ge", "3g", 0.3528, 0, 0.5]], "relaxed_in": "r²SCAN", "starting_structure": "a calculated one from the Open Quantum Materials Database"}, "ground_state": {"method": "r²SCAN", "program": "our DFT code", "energy_above_hull_meV_per_atom": 39, "magnetic_order": "none"}, "notes_on_the_results": {"notes": ["Within 1.5 eV of the Fermi level the density of states, per eV and atom and averaged over about 0.1 eV, is highest (0.50) at −1.20 eV. It stays above half of that from −2.38 to −0.43 eV, which reaches beyond those 1.5 eV. Within 1.5 eV of the Fermi level it is lowest (0.17) at −0.20 eV."]}, "run_times": {"this_property": ["Our DFT code, r²SCAN single point with density of states, 2 runs (11 atoms, 200 k-points, 1,500-point k-mesh for the density of states): 31 to 37 s each on 16 vCPUs (AMD EPYC).", "Of these, the runs added for the analysis of the shells (methods run: r²SCAN) used 9.9 vCPU-minutes.", "Of these, the runs added for the analysis of the Fermi level (methods run: r²SCAN) used 8.3 vCPU-minutes.", "A calculation may also rest on runs that weren't added for it."]}}